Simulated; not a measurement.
{"formula": "CaGeO3", "space_group": "I4_1/a", "property": "point defect", "of": {"defect": "Ca vacancy", "site": ["Ca", "16f", 0.1244, 0.0034, 0.2473]}, "method": {"name": "r²SCAN supercell at one k-point, searched from several starting structures in PBEsol, corrected for its size, and set against HSE06's band edges", "program": "VASP 6.6.1, with our DFT code for the band edges and the permittivity, and pydefect 0.10.1 for the correction", "known_error": "This sort of defect wasn't checked systematically, but donors' levels deeper than 0.1 eV were 0.4 eV from measured ones on average, and anion vacancies' 0.6 eV, and localised holes were up to 0.8 eV too deep; formation energies were 0.5 eV off for Schottky and Frenkel pairs, nearly all in halides, and a like calculation of neutral oxygen vacancies was 0.8 eV off."}, "notes": ["At a charge of 0 or above, the vacancy's holes can bond the anions around it in many ways. So further starting structures brought those anions together, or moved one towards the empty site. The most promising new structures, if any, were also relaxed in r²SCAN, and count where it finds them clearly lower. A still lower one isn't ruled out.", "The remaining notes are on the crystal's structure and ground state.", "The measured crystal that matches it was made under high pressure, and may be only metastable at normal pressure.", "The gap in r²SCAN is typically 20 to 30% too narrow, by our tests."], "caution": "Some of these results are doubtful; see the notes after them.", "structure": {"origin_choice": 2, "cell": {"a": 12.519, "c": 12.363}, "sites": [["Ca", "8c", 0, 0, 0], ["Ca", "8e", 0, 0.25, 0.373], ["Ca", "16f", 0.1244, 0.0034, 0.2473], ["Ge", "4a", 0, 0.25, 0.125], ["Ge", "4b", 0, 0.25, 0.625], ["Ge", "8d", 0, 0, 0.5], ["Ge", "16f", 0.1266, 0.0148, 0.7429], ["O", "16f", 0.0305, 0.0666, 0.8292], ["O", "16f", 0.0406, 0.1468, 0.5346], ["O", "16f", 0.0423, 0.4569, 0.3606], ["O", "16f", 0.0677, 0.3332, 0.0331], ["O", "16f", 0.1391, 0.4739, 0.5563], ["O", "16f", 0.1717, 0.0384, 0.0503]], "relaxed_in": "r²SCAN", "starting_structure": "a measured one from the Crystallography Open Database"}, "values": {"host_band_gap_eV": 4.58, "stable_charges": [2, 1, 0, -1, -2], "further_charges_may_be_stable": true, "transition_levels": [{"charges": "+2/+1", "above_valence_band_eV": 0.56, "below_conduction_band_eV": 4.01}, {"charges": "+1/0", "above_valence_band_eV": 0.94, "below_conduction_band_eV": 3.64}, {"charges": "0/-1", "above_valence_band_eV": null, "below_conduction_band_eV": null}, {"charges": "-1/-2", "above_valence_band_eV": 2.1, "below_conduction_band_eV": 2.48, "kind": "hole localised at the defect"}], "formation_energy_with_fermi_level_at_valence_band_top_eV": {"+4": 3.52, "+2": 3.07, "+1": 3.64, "0": 4.58, "-1": 5.61, "-2": 7.71}, "formation_energy_with_fermi_level_in_mid_gap_eV": 3.14, "growth_for_these_energies": {"favours_the_defect": "most", "chemical_potentials_from_elements_at_0_K_eV": {"Ca": -5.98}, "in_equilibrium_with": ["O₂ gas at 1000 K and 1 bar", "solid CaGe₂O₅ from the Materials Project"]}, "opposite_growth": {"chemical_potentials_from_elements_at_0_K_eV": {"Ca": -4.08}, "in_equilibrium_with": ["elemental Ge", "solid Ca₂GeO₄ from the Materials Project"], "adds_to_formation_energy_eV": 1.9}, "unpaired_electrons": {"+2": 0, "+1": 1, "0": 0, "-1": 1, "-2": 0}, "capture_of_a_carrier": {"charge_before": -1, "captures": "electron", "zero_phonon_line_eV": 2.48, "relaxation_energy_eV": 1.18, "mean_phonon_energy_meV": 59, "huang_rhys_factor": 19.9, "classical_barrier_to_nonradiative_capture_eV": 0.36, "emission_peak_if_radiative_eV": 1.3, "emission_width_at_300_K_eV": 0.69}}, "ground_state": {"method": "r²SCAN", "program": "our DFT code", "energy_above_hull_meV_per_atom": 0, "magnetic_order": "none"}, "notes_on_the_results": {"notes": ["Charges from +4 to −2 were calculated, in a supercell of 80 atoms whose images lie 10.8 Å apart. There, at one mean-value k-point, away from Γ, VASP relaxed 62 defect structures with PBEsol, and then, with r²SCAN, the best at each charge that the defect held. A relaxation stops, often at its first step in the second functional, once it is predicted to gain under 4 meV more in the first or 8 meV in the second, and that gain is counted. One that runs out of steps may have up to 50 meV left. The size correction (after Kumagai and Oba) uses a static permittivity of 10.0 to 10.4 by axis. Of three sites it is on the one that is lowest at a charge of −2, by 0.12 and 0.36 eV in PBEsol. Its other charges were started only there, and on another site its levels may differ.", "Aligned by the mean electrostatic potential, HSE06's valence-band top lies 0.81 eV below r²SCAN's, and its conduction-band bottom 0.34 eV above r²SCAN's, whose gap is 3.42 eV with the supercell's settings. Unless it is said below, a deep level stays put while those edges move, so its depth changes by that edge's shift.", "The level (0/−1) isn't settled, since if the localised hole comes out too deep, it comes out too near the valence band. The crossing (0/−2) doesn't depend on that, and lies 1.57 eV above the valence-band top. At the level (−1/−2) the hole is localised on a single O (one with 2 Ca and 1 Ge neighbours). Its energy is taken from the orbital that it empties, in the distorted cell with that orbital filled, since r²SCAN would spread it out, and moves with the valence-band top from r²SCAN to HSE06.", "At a charge of −2, its 8 nearest O (at first 2.33 to 2.72 Å away) move about 0.15 Å outwards. At a charge of 0, its 8 nearest O (at first 2.33 to 2.72 Å away) move by up to 0.2 Å outwards and 0.1 Å inwards, and two O have formed a bond of 1.48 Å. At a charge of +1, with one unpaired electron and 67% of the atoms' spin on one O, one O atom nearby moves 1.9 Å towards the site, and then has 1 O at 1.40 Å. At a charge of +2, one O atom nearby moves 1.8 Å, and then has 2 O at 1.49 Å. At a charge of −1 the defect has the localised hole. 69% of its orbital is on one O, with 19% on another O nearby. The first O's bond to Ge, of 1.74 Å, lengthens by 0.05 Å, and its 2 bonds to Ca, of 2.21 to 2.28 Å, lengthen by between 0.10 and 0.15 Å.", "At a charge of +4 it or the atoms near it can rearrange, but the best such structure that was found misses being stable by 0.44 eV where it comes nearest: one O atom nearby moves 1.6 Å, and then has 2 O at 1.39 to 1.57 Å, while one other O atom moves 1.2 Å towards the site, and 4 atoms have between them formed 3 O–O bonds of 1.39 to 1.57 Å.", "At a charge of −1 the defect can capture an electron from the conduction-band bottom, which frees 2.48 eV. The atoms then move, by 2.2 amu^½ Å in mass-weighted distance, and give 1.18 eV to phonons, so the emission peaks at 1.30 eV. Of that relaxation, 0.34 eV is the correction for the cell's size, mostly for the ions' polarisation beyond it. The motion and its forces are only those within the cell. By the forces that set off that motion, the phonons' mean energy is 59 meV, and so the Huang–Rhys factor is 20. That makes the band 0.62 eV wide at half its height in the cold, and 0.69 eV at 300 K. The two states' parabolas cross 0.36 eV up, which is the classical barrier to capture without light. Any error in HSE06's gap passes into these energies. Stiff modes rule the phonons' mean energy, so the Huang–Rhys factor is a lower bound. In our tests in GaN, this method's emission peaks were 0.15 to 0.9 eV too low.", "These further numbers aren't settled. A state at a charge of +3 isn't counted, since this method can't put a further, loosely held hole on the same footing as the trapped first one. If it is counted, then by r²SCAN's own states, at +4, +3, +2, +1, 0, −1 and −2, without the trapped one, (+3/+2) lies 0.23 eV above the valence-band top.", "With the Fermi level at the valence-band top, Ge on Ca's site and a distant vacancy of Ge together cost 4.6 eV less, so there this vacancy may turn into such a pair. By this method a hole also traps itself in the perfect crystal, by 0.90 eV, so no more than the rest of its depth binds it to the defect.", "These numbers aren't settled, and are only for information. Counted from the valence-band top, the runs put the level (0/−1) at 1.04 eV.", "O₂ is taken as no richer than at 1000 K and 1 bar, and all else is at 0 K. With the Fermi level less than 0.72 eV below the conduction-band bottom its energy is below zero, so it would form until it had pushed the Fermi level back.", "The size correction reaches 2.1 eV, so the energy at a charge of +4 is less sure. The level (+2/+1) lies inside r²SCAN's own valence band, and would leave the gap if it moved with that edge to HSE06's. By this method, the last hole at a charge of +2 and +1 is bound hardly more deeply, if at all, than one that traps itself in the perfect crystal, which gains 0.90 eV with its self-interaction avoided. So it may belong or pass to the host, and those charges may not be stable. The charge 0 is stable by only 0.05 eV, which is within this method's error, so it may not be stable at all. Only the nearest neighbours are listed, so longer bonds may be left out. HSE06 often makes so wide a gap too narrow, by a few tenths of an eV or, in the widest, by over 2 eV, so levels may lie further from one edge or both than is given, and one just inside the true gap may be missed. The edges' error also passes into the formation energies of charged states, and of those with a shallow or localised carrier."]}, "run_times": {"this_property": ["Our DFT code, r²SCAN single point (80 atoms, 16 k-points): 16 s on 16 vCPUs (AMD EPYC).", "Our DFT code, HSE06 single point (80 atoms, 4 k-points): 3.2 min on 32 vCPUs (AMD EPYC).", "Our DFT code, r²SCAN single point with band energies (80 atoms, 3×3×3 k-mesh, bands at 4 k-points): 24 s on 16 vCPUs (AMD EPYC).", "Our DFT code, r²SCAN DFPT Γ-point phonons, permittivity and Born charges with their ground state (80 atoms, 16 k-points, further k-points of its own for the field's response): 5.7 min on 16 vCPUs (AMD EPYC).", "pydefect, finite-size charge corrections, 54 runs: 2 to 3 s each on 4 vCPUs, summing to 1.9 min.", "Its runs, timed or not, include those on the perfect crystal, and any on an element, but not those behind its hull of competing phases."]}}